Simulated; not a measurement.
{"formula": "MgPdAg2", "space_group": "P4/mmm", "property": "optical response and colour of a metal", "method": {"name": "r²SCAN", "program": "dft", "known_error": "In our tests on 21 metals, its reflectance near 633 nm missed the measured one by 4 percentage points in the median, but by 19 to 28 in copper, TiN and AuAl₂, and in an earlier test by 38 in VN."}, "notes": ["The spectrum is that of independent particles, without local fields or spin–orbit coupling. The free electrons' damping isn't calculated, but taken as 0.1 eV. The transitions between bands are smeared by 0.1 eV, and their lifetimes, which would smooth peaks and dips, are left out.", "A reflectance is a flat surface's at normal incidence, and the colour is that of its mirror reflection in daylight. They and ε are means over polarisations. The film is free-standing and has that mean ε, and the sunlight is AM1.5G. The sphere is far smaller than the wavelength, and a value for a range is a mean over photon energy.", "r²SCAN puts the filled d bands of Ag too high, so any transitions from them begin too low, in a true metal by some tenths of an eV.", "The lowest plasmon is taken as the first energy at which ε₁ rises through zero with an ε₂ under 2, or under 5 if that zero is sharp. The strongest peak of energy loss can lie far higher."], "structure": {"cell": {"a": 3.976, "c": 4.158}, "sites": [["Mg", "1a", 0, 0, 0], ["Pd", "1c", 0.5, 0.5, 0], ["Ag", "2e", 0, 0.5, 0.5]], "relaxed_in": "r²SCAN", "starting_structure": "a calculated one from the Alexandria database"}, "values": {"unscreened_plasma_energy_of_free_electrons_eV": 6.24, "least_unscreened_plasma_energy_over_polarisations_eV": 5.19, "polarisation_of_plasmon_and_onset": "across c", "lowest_plasmon_eV": 7.82, "interband_onset_eV": null, "reflectance_percent": {"450 nm": 48, "550 nm": 66, "633 nm": 78, "650 nm": 79}, "permittivity_at_633_nm": {"ε1": -14, "ε2": 8.5}, "interband_ε2": {"0.5 eV": 48, "0.75 eV": 42, "1 eV": 31, "1.25 eV": 24, "1.5 eV": 21, "2 eV": 7.5, "3 eV": 8.3, "5 eV": 3.8}, "plasmonic_quality_−ε1/ε2_at_633_nm": 1.7, "colour_CIELAB": {"L*": 85, "a*": 5, "b*": 16, "C*": 17}, "sunlight_absorbed_by_an_opaque_piece_percent": 28, "daylight_through_a_10_nm_film_percent": 44, "width_of_hyperbolic_range_eV": 0.0, "absorption_of_a_small_sphere_in_water_um2_per_um3": {"400 to 700 nm": 27, "700 to 1350 nm": 3.3}, "mean_interband_ε2_from_800_to_2500_nm": 32}, "ground_state": {"method": "r²SCAN", "program": "dft", "energy_above_hull_meV_per_atom": 41, "magnetic_order": "none"}, "notes_on_the_results": {"notes": ["The free electrons' plasma energy is 6.24 eV (6.7 across c and 5.2 along c). The plasmon is given for light polarised across c, where the crystal conducts best. With the transitions between bands, the lowest plasmon lies at 7.82 eV, where that polarisation's ε₁ rises through zero and ε₂, with the free electrons' part, is 1.9. By axis, the lowest plasmons are: 7.82 eV across c and none under 8 eV (a zero at 7.77 eV is too damped) along c.", "Up to 8 eV, the mean ε₂ of the transitions between bands has a local peak of 9.1 at 2.8 eV. For light polarised across c, the ε₂ of the transitions between bands is already over 1 at 0.3 eV, the lowest energy that is looked at, so no onset is given. A clear window, in which it stays under 1 just above the plasmon, is looked for only where the plasmon lies under 5 eV.", "At 633 nm, depending on the polarisation, it reflects 80% across c and 75% along c, a contrast of 5 points.", "The absorption of a small sphere of it in water has no strong, clear peak between 0.5 and 5 eV, but rises to 106 μm² per μm³ by 5 eV. The sphere's plasmon needs ε₁ near −3.5 and a small ε₂."]}, "run_times": {"this_property": ["r²SCAN single point with independent-particle optics (4 atoms, 896 k-points, 448-point k-mesh for the optics, 61 bands, k·p interpolation between the k-points): 33 s on 4 vCPUs (AMD EPYC)."]}}